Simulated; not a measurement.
{"formula": "Ti5Nb5As6", "space_group": "Amm2", "property": "optical response and colour of a metal", "method": {"name": "r²SCAN", "program": "dft", "known_error": "In our tests on 21 metals, its reflectance near 633 nm missed the measured one by 4 percentage points in the median, but by 19 to 28 in copper, TiN and AuAl₂, and in an earlier test by 38 in VN."}, "notes": ["The spectrum is that of independent particles, without local fields or spin–orbit coupling. The free electrons' damping isn't calculated, but taken as 0.1 eV. The transitions between bands are smeared by 0.1 eV, and their lifetimes, which would smooth peaks and dips, are left out.", "A reflectance is a flat surface's at normal incidence, and the colour is that of its mirror reflection in daylight. They and ε are means over polarisations. The film is free-standing and has that mean ε, and the sunlight is AM1.5G. The sphere is far smaller than the wavelength, and a value for a range is a mean over photon energy.", "The lowest plasmon is taken as the first energy at which ε₁ rises through zero with an ε₂ under 2, or under 5 if that zero is sharp. The strongest peak of energy loss can lie far higher. Over 8 eV ε₁ often grazes zero, so the plasmon can be many eV wide, and another zero could have counted. Its energy hasn't been tested against measurement."], "structure": {"cell": {"a": 5.18, "b": 13.062, "c": 7.619}, "sites": [["Ti", "2a", 0, 0, 0], ["Ti", "8f", 0.2467, 0.1674, 0.2337], ["Nb", "2b", 0.5, 0, 0.4991], ["Nb", "4d", 0, 0.133, 0.6003], ["Nb", "4e", 0.5, 0.1084, 0.8431], ["As", "2a", 0, 0, 0.3472], ["As", "2b", 0.5, 0, 0.1342], ["As", "4d", 0, 0.1882, 0.9256], ["As", "4e", 0.5, 0.2012, 0.5318]], "relaxed_in": "r²SCAN", "starting_structure": "a calculated one from the Alexandria database"}, "values": {"unscreened_plasma_energy_of_free_electrons_eV": 1.65, "least_unscreened_plasma_energy_over_polarisations_eV": 1.59, "polarisation_of_plasmon_and_onset": "none, as they are those of the mean ε", "lowest_plasmon_eV": 20.39, "interband_onset_eV": null, "reflectance_percent": {"450 nm": 53, "550 nm": 57, "633 nm": 58, "650 nm": 59}, "permittivity_at_633_nm": {"ε1": -1.2, "ε2": 25}, "interband_ε2": {"0.5 eV": 98, "0.75 eV": 56, "1 eV": 44, "1.25 eV": 38, "1.5 eV": 36, "2 eV": 24, "3 eV": 15, "5 eV": 11}, "plasmonic_quality_−ε1/ε2_at_633_nm": 0.05, "colour_CIELAB": {"L*": 80, "a*": 0, "b*": 4, "C*": 4}, "sunlight_absorbed_by_an_opaque_piece_percent": 41, "daylight_through_a_10_nm_film_percent": 20, "width_of_hyperbolic_range_eV": 0.0, "absorption_of_a_small_sphere_in_water_um2_per_um3": {"400 to 700 nm": 14, "700 to 1350 nm": 3.9}, "mean_interband_ε2_from_800_to_2500_nm": 50}, "ground_state": {"method": "r²SCAN", "program": "dft", "energy_above_hull_meV_per_atom": 58, "magnetic_order": "none"}, "notes_on_the_results": {"notes": ["The free electrons' plasma energy is 1.65 eV (1.6 along a, 1.7 along b and 1.7 along c). The mean ε₁ first rises through zero at 0.74 eV, but with an ε₂ of 58 that is too damped to count as a plasmon. The lowest zero that is sharp, or has little loss, is the plasmon at 20.39 eV.", "The mean ε₂ of the transitions between bands is already over 1 at 0.3 eV, the lowest energy that is looked at, so no onset is given. A clear window, in which it stays under 1 just above the plasmon, is looked for only where the plasmon lies under 5 eV.", "At 633 nm, by axis, ε is −2.5 + 25i along a, −2.4 + 24i along b and 1.3 + 26i along c.", "The absorption of a small sphere of it in water has no strong, clear peak between 0.5 and 5 eV, but rises to 42 μm² per μm³ by 5 eV. The sphere's plasmon needs ε₁ near −3.5 and a small ε₂.", "From 3.35 eV to 6.10 eV, ε₁ is negative for one polarisation and positive for another, and that is the widest of several such stretches. But to count as hyperbolic it has to be larger in size than ε₂ in both, and no such range is 0.05 eV wide. Within that stretch it comes nearest at 5.24 eV, where ε is −2.7 + 8.7i along a, 3.5 + 11i along b and 2.8 + 12i along c."]}, "run_times": {"this_property": ["r²SCAN single point with independent-particle optics (16 atoms, 252 k-points, 63-point k-mesh for the optics, 237 bands, k·p interpolation between the k-points): 66 s on 16 vCPUs (Intel Xeon)."]}}